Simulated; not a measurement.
{"formula": "Fe10GaAl5", "space_group": "I422", "property": "Bader charges", "method": {"name": "r²SCAN, with Bader's analysis of the density", "program": "our DFT code", "known_error": "In our tests on over 100 crystals, our DFT code's and VASP's mean charges of an element differed by 0.01 e in the median, and by about 0.3 e at most, in perchlorates, where our DFT code's match a calculation with all the electrons."}, "notes": ["Sites are numbered by element in the order of the structure's list, and are given only where an element's atoms differ by 0.05 e or more.", "A Bader charge is not an oxidation state: in a salt it's usually smaller, and in an alloy it also counts how the atoms share the space.", "Our own script averages the atoms' charges, and gives any maximum of the density on a bond between two like atoms of a non-metal or metalloid to those atoms.", "Electrons between the atoms, as in an electride, count as an atom's unless the density has a maximum there.", "The remaining notes are on the crystal's structure and ground state.", "r²SCAN puts the magnetic metals Cr, Fe and Co too low in energy beside many of their compounds, so one that has been made can seem unstable, most of all where that element is among its competing phases.", "r²SCAN can give a metal moments that are too large, or that the real one lacks, and can choose the wrong order."], "caution": "The crystal's structure or ground state is in some doubt; see the notes after the results.", "values": {"mean_charges_e": {"Fe": -0.6, "Ga": -1.12, "Al": 1.43}, "charges_of_unlike_sites_e": {"Fe1": -0.34, "Fe2": -0.67}, "mean_basin_volumes_Å3": {"Fe": 14.7, "Ga": 16.7, "Al": 7.6}}, "structure": {"cell": {"a": 9.306, "c": 4.665}, "sites": [["Fe", "4c", 0, 0.5, 0], ["Fe", "16k", 0.0706, 0.236, 0.2481], ["Ga", "2a", 0, 0, 0], ["Al", "2b", 0, 0, 0.5], ["Al", "8j", 0.1722, 0.6722, 0.25]], "relaxed_in": "r²SCAN", "starting_structure": "a calculated one from the Alexandria database"}, "ground_state": {"method": "r²SCAN", "program": "our DFT code", "energy_above_hull_meV_per_atom": 133, "magnetic_order": "ferromagnetic", "kind_of_order_is_decided_in_this_method": false}, "notes_on_the_results": {"notes": ["The remaining notes are on the crystal's structure and ground state.", "The magnetic order is undecided, since the lowest states are too close to rank with confidence."]}, "run_times": {"this_property": ["Our DFT code, r²SCAN single point with Bader charges (16 atoms, 648 k-points, spin-polarised): 80 s on 16 vCPUs (AMD EPYC)."]}}